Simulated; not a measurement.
{"series": "Cl adatoms on metals' bcc (211) faces", "what_changes": "the substrate's metal", "about": "These values are gathered from the members' own records, and the series may have further members that aren't given here. A pair of members is compared in the methods that have both. The methods disagree on it if two put it in opposite orders, each by more than any stated margin, and it's otherwise too close to tell if one is within that margin. Signs are counted likewise. A percentage is null where the mean size is within the margin. Agreement between methods doesn't show that they're right.", "quantities": [{"quantity": "barrier for hopping, in the easiest direction, in eV", "methods_and_checks": ["Plane-wave PAW in the DFT code. Sites and paths were searched on a learned potential that was corrected to each member's first method, and were converged in every semilocal one, while any hybrid's values are single points. A barrier for hopping is the highest saddle on the lowest route that was found from the adatom's lowest site to a copy of it, less that site's energy. On flat faces, mostly of metals, r²SCAN+rVV10's barriers have a median error of 26% against 87 measurements, which misses our mark of 20%."], "members": [{"member": "Mo(211)", "note": "Its own record lists a doubt.", "r²SCAN+rVV10": 0.517, "PBEsol": 0.516, "RPBE": 0.381}, {"member": "W(211)", "note": "Its own record lists a doubt.", "PBEsol": 0.497, "r²SCAN+rVV10": 0.504, "RPBE": 0.361}], "agreement": {"margin": 0.02, "all methods": {"on_each_member's_sign": {"agree": 2, "disagree": 0}, "on_each_pair's_order": {"agree": 0, "disagree": 0, "too_close_to_tell": 1}}, "PBEsol against r²SCAN+rVV10": {"on_each_member's_sign": {"agree": 2, "disagree": 0}, "on_each_pair's_order": {"agree": 0, "disagree": 0, "too_close_to_tell": 1}, "mean_difference": -0.004, "mean_absolute_difference_as_percent_of_the_mean_size": 0.8, "mean_absolute_difference_in_changes_between_members_as_percent_of_their_mean_size": null}, "RPBE against r²SCAN+rVV10": {"on_each_member's_sign": {"agree": 2, "disagree": 0}, "on_each_pair's_order": {"agree": 0, "disagree": 0, "too_close_to_tell": 1}, "mean_difference": -0.14, "mean_absolute_difference_as_percent_of_the_mean_size": 27.3, "mean_absolute_difference_in_changes_between_members_as_percent_of_their_mean_size": null}}}, {"quantity": "barrier for hopping, in any other direction, in eV", "methods_and_checks": ["Plane-wave PAW in the DFT code. Sites and paths were searched on a learned potential that was corrected to each member's first method, and were converged in every semilocal one, while any hybrid's values are single points. A barrier for hopping is the highest saddle on the lowest route that was found from the adatom's lowest site to a copy of it, less that site's energy. On flat faces, mostly of metals, r²SCAN+rVV10's barriers have a median error of 26% against 87 measurements, which misses our mark of 20%."], "members": [{"member": "Mo(211)", "note": "Its own record lists a doubt.", "r²SCAN+rVV10": 0.69, "PBEsol": 0.63, "RPBE": 0.748}, {"member": "W(211)", "note": "Its own record lists a doubt.", "PBEsol": 0.925, "r²SCAN+rVV10": 1.059, "RPBE": 1.056}], "agreement": {"margin": 0.02, "all methods": {"on_each_member's_sign": {"agree": 2, "disagree": 0}, "on_each_pair's_order": {"agree": 1, "disagree": 0}}, "PBEsol against r²SCAN+rVV10": {"on_each_member's_sign": {"agree": 2, "disagree": 0}, "on_each_pair's_order": {"agree": 1, "disagree": 0}, "mean_difference": -0.097, "mean_absolute_difference_as_percent_of_the_mean_size": 11.1, "mean_absolute_difference_in_changes_between_members_as_percent_of_their_mean_size": 20.1}, "RPBE against r²SCAN+rVV10": {"on_each_member's_sign": {"agree": 2, "disagree": 0}, "on_each_pair's_order": {"agree": 1, "disagree": 0}, "mean_difference": 0.0275, "mean_absolute_difference_as_percent_of_the_mean_size": 3.5, "mean_absolute_difference_in_changes_between_members_as_percent_of_their_mean_size": 16.5}}}, {"quantity": "adsorption energy, in eV", "methods_and_checks": ["Plane-wave PAW in the DFT code. Sites and paths were searched on a learned potential that was corrected to each member's first method, and were converged in every semilocal one, while any hybrid's values are single points. An adsorption energy is from the clean slab and the free atom, and is negative where the atom binds. Against 26 measured adsorption energies of metal atoms, nearly all on metals, r²SCAN+rVV10's median error is 26% (0.53 eV; always guessing the measured median gives 15%), and it binds too strongly in 21. That misses our mark of 10%."], "members": [{"member": "Mo(211)", "note": "Its own record lists a doubt.", "r²SCAN+rVV10": -4.871, "PBEsol": -4.86, "RPBE": -4.245}, {"member": "W(211)", "note": "Its own record lists a doubt.", "PBEsol": -4.97, "r²SCAN+rVV10": -4.992, "RPBE": -4.333}], "agreement": {"margin": 0.02, "all methods": {"on_each_member's_sign": {"agree": 2, "disagree": 0}, "on_each_pair's_order": {"agree": 1, "disagree": 0}}, "PBEsol against r²SCAN+rVV10": {"on_each_member's_sign": {"agree": 2, "disagree": 0}, "on_each_pair's_order": {"agree": 1, "disagree": 0}, "mean_difference": 0.0165, "mean_absolute_difference_as_percent_of_the_mean_size": 0.3, "mean_absolute_difference_in_changes_between_members_as_percent_of_their_mean_size": 9.1}, "RPBE against r²SCAN+rVV10": {"on_each_member's_sign": {"agree": 2, "disagree": 0}, "on_each_pair's_order": {"agree": 1, "disagree": 0}, "mean_difference": 0.643, "mean_absolute_difference_as_percent_of_the_mean_size": 13.0, "mean_absolute_difference_in_changes_between_members_as_percent_of_their_mean_size": 27.3}}}]}